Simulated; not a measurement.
{"film": "amorphous In–Ga oxide (In:Ga = 1:2)", "defect": "one N in place of an O", "series": "N atoms in place of O in amorphous In–Ga oxide (In:Ga = 1:2), from site to site", "method": "Plane-wave PAW DFT in our DFT code, at the one k-point (¼, ¼, ¼) and at the film's own fixed lattice. r²SCAN found the structures, with the middle of a smooth cutoff at 330 eV in the searches and then at 540 eV. HSE06, DD-PBE0 and HISS are single points at those structures, at 510 eV. DD-PBE0 has 1/ε∞ = 0.284 of exact exchange, by the film's calculated ε∞, and HISS is a double range-separated hybrid. An even number of electrons was relaxed without spin, and then tested for a lower magnetic state in r²SCAN, but not in the hybrids. \"HSE06, relaxed\" is no single point, but has each structure converged again in HSE06. At each charge DFT relaxed starting structures about the site. Where a first round of those gave a form of the wanted sort, with an even number of electrons, a learned potential proposed more. The lowest form of that sort was taken, which needn't be the lowest in the cell. Where hops were searched, it then settled, step by step, into any lower minimum that it reaches with its charge kept, either over less than 0.2 eV or, if that minimum is no hop away, by a way no higher than its lowest hop. The film wasn't annealed about it. At −1 it's the ion N³⁻ at the chosen O's site, or within 2.5 Å of it. At 0 that N has one hole, and at +1 it's bonded to a neighbouring O, wherever the two then lie. A lone N with two holes, or one that is bonded to several O, wasn't searched. A single hole counts as trapped if two atoms have at least 0.45 of its spin in r²SCAN, by Hirshfeld's moments. r²SCAN tends to spread a hole, and to distort the film too little about it. It may find none where a hybrid would, and the hybrids' single points may bind one too weakly. That, or a missed form, would make the correlation energy U too low. A formation energy has the Fermi level at the same method's conduction edge, counts N from ½N₂ and O from ½O₂ at rest, and has Kumagai and Oba's correction for a charge's images. A level (q/q′) is the Fermi level at which those charges' lowest forms tie. Unless they say otherwise, levels are counted from the same method's conduction edge in the perfect cell, with its atoms at rest, so a positive one is in the band. The valence edge is that cell's highest filled level, and a level under it means that the holes would rather be in the band. Two charges' forms may lie at different places, and what is calculated from both then includes the energy of that move. The edges are from a 2×2×2 mesh through Γ. Electrons that spread over more than a quarter of the atoms are the band's, and give no value. Atoms' charges and spins, lengths and harmonic wavenumbers are r²SCAN's, the last with all but the defect's own atoms held. A free energy adds the ideal gases, those atoms' modes and an O₂'s spin states, less the chosen O's three modes for each O of the film that those atoms include or replace, and no other change in the film's vibrations or edges. To see whether the glass itself had relaxed, each of r²SCAN's forms was undone and relaxed, which can miss a gain. A form one hop away wasn't, and may include one. It's the end of a hop that was recorded, and others may end lower. In, Ga and Zn count as bonded to O, F or N within 2.65, 2.35 and 2.5 Å, and to Cl within 0.35 more. Two anions are bonded within 2.1 Å, or 2.3 with Cl. A metal's count of O leaves out an added O₂. Its bond to O is broken or made if it passes that length by 0.15 Å on both sides. Coordinates are in Å from the middle of the defect's anions, or from the O that has most of a lone hole, as are a form's distances to the chosen site and to other forms. The film's change leaves out any atom that is added or taken out, with its bonds.", "film's_making": "The film is modelled by 8 cubic, periodic and stoichiometric cells of 180 atoms, with no surface and no hydrogen of their own. A learned potential cooled each from a melt, at 10 K/ps from 1,900 to 700 K, at no pressure. r²SCAN relaxed the cells to zero pressure, though a cube keeps a shear stress of about 1 GPa, and aged them: it put a vacancy (neutral, and +2) or a proton at each O, or a hydride beside each metal atom, relaxed, undid that and relaxed again, and kept any form that was over 0.04 eV lower with no O–O or metal–metal bond. A wider search can still find lower ones. A sputtered or ALD film isn't made so, and its structure may differ.", "known_errors": "At 30 sites of ten such defects in three compositions, r²SCAN's search was repeated with up to twice the starts and other random shakes. Of their 55 forms, 51 kept their energy within 0.05 eV. The other four differed by 0.3 to 0.5 eV (20 to 35% of r²SCAN's mean gap), two each way, so a search can miss a lower form. In cells four times as large, relaxed again in r²SCAN at the lower cutoff and with no new search, 55 formation energies moved by 0.13 eV, and 39 levels by 0.12 (root mean squares; both about 9% of that gap). Those of charged added O, of two holes and of two trapped electrons moved by up to 0.5. At the same structures, 16 r²SCAN levels differed in VASP by 0.04 eV, and 47 formation energies by 0.08 (root mean squares; 3 and 6% of that gap). From each method's conduction edge, 27 two-electron levels of added O, and of N, F or Cl in an O's place, lay on average 0.60 eV higher in r²SCAN than in the RPA with G₀W₀'s edge, and 0.42 higher in HSE06 (20 and 14% of G₀W₀'s gap). DD-PBE0's and HISS's differed from the RPA's by 2 and 4% of it (root mean squares).", "lab_check": "No energy or level of this defect in an amorphous film was compared with a measurement, so those and their trends with composition are unchecked. In crystals, the enthalpies of making Zn₃N₂, GaN and InN from their metals' oxides and N₂, with O₂ given off, were compared with measured ones, at 298 K and with r²SCAN's harmonic modes. HSE06's were 8% too low (0.39 eV for each N; a root mean square), which misses our bar of 0.2 eV, DD-PBE0's 8%, r²SCAN's 6% and HISS's 3%. HSE06's changes between metals were off by 22% of the measured changes, within our bar of 50%. In crystalline ZnO, the (0/−1) level's depth under the conduction edge was compared with a measured optical threshold. HSE06's was 45% too shallow (0.95 eV), which misses our bar of 0.3 eV, r²SCAN's 72%, DD-PBE0's 30% and HISS's 27%, though a threshold can overstate a level's depth. There HSE06 puts most of the neutral form's hole on N, as is observed. The level's change between oxides is unchecked. HSE06's gap of amorphous InGaZnO₄ is 21% under measured ones, and DD-PBE0's and HISS's are 8 to 9% over.", "cell": {"atoms": "In24 Ga48 O108", "side_Å": 13.04, "film's_density_g/cm³": 5.82}, "site": "cell 5, site 87 (In2Ga2), an O that was chosen at random, apart from its cell's others", "that_O_in_the_perfect_film": {"Bader_charge_e": -1.31, "electron's_potential_energy_over_the_mean_at_O_eV": -0.64, "atoms_within_3.5_Å_of_it_xyz": "O 0.00 0.00 0.00; Ga -1.31 1.03 0.81; In -0.47 -1.30 -1.62; In 1.56 -1.03 1.15; Ga 1.59 0.93 -1.22; O 0.28 0.38 -2.60; O 2.66 0.62 0.29; O 1.88 -1.89 -0.79; O -0.30 1.90 2.07; O -2.91 0.07 0.67; O -2.19 2.39 -0.07; O 0.23 -2.65 1.91; O 1.01 -0.32 3.16; O -2.42 -1.94 -1.27; O 1.30 2.72 -1.57"}, "cell's_gap_eV": {"r²SCAN": 1.83, "HSE06": 2.89, "DD-PBE0": 3.92, "HISS": 3.87, "HSE06, relaxed": 2.94}, "calculated_static_permittivity_in_the_correction": 12.8, "charges": [{"charge": "+1", "starting_structures": "33", "it_is": "N bonded to an O", "bonds": ["O–N at 1.482 Å"], "its_anions": [{"atom": "O", "its_metals_(and_how_many_O_each_has)": "Ga at 1.85 Å (4 O)", "Bader_charge_e": -0.85}, {"atom": "N", "its_metals_(and_how_many_O_each_has)": "Ga at 1.91 Å (3 O), In at 2.15 Å (4 O), In at 2.16 Å (5 O)", "Bader_charge_e": -0.88}], "from_the_chosen_site_Å": 0.54, "film's_change": {"furthest_move": "O by 1.51 Å", "move_over_0.5_Å": "2 O and 1 In", "bonds_broken": "1 In–O and 2 Ga–O", "bonds_made": "1 In–O and 1 Ga–O"}, "atoms_within_3.5_Å_xyz": "O 0.10 0.44 -0.59; N -0.10 -0.44 0.59; Ga -1.29 0.84 1.36; Ga 1.80 1.15 -0.70; In -0.57 -2.41 -0.13; In 1.73 -0.95 1.61; O 2.83 0.68 0.74; O 2.35 -2.02 -0.22; O -0.22 1.81 2.54; O -2.10 2.29 0.48; O -3.01 0.06 1.25; O 2.58 0.34 -2.16; O 0.22 -2.69 -2.04; O -2.59 -2.24 -0.61; O 1.57 2.92 -1.10", "its_own_atoms'_wavenumbers_cm⁻¹": [869, 676, 583, 495, 285, 175], "highest_filled_Kohn–Sham_level,_where_it's_over_the_valence_edge_and_lies_at_the_defect,_from_the_conduction_edge_eV": {"r²SCAN": -1.57, "HSE06": -2.59, "DD-PBE0": -3.62, "HISS": -3.52, "HSE06, relaxed": -2.63}, "formation_energy_eV": {"r²SCAN": 5.51, "DD-PBE0": 6.19, "HISS": 6.39}, "of_which_the_images'_correction_in_r²SCAN_eV": 0.1, "to_add_for_a_free_energy_eV": {"against": "1 bar of N₂ and 0.2 bar of O₂", "100 °C": -0.07}}, {"charge": "0", "starting_structures": "8, of which 1 shared their charge with a band, or had no bond to hold it and 6 trapped their charge on other atoms", "its_anions": [{"atom": "N", "its_metals_(and_how_many_O_each_has)": "Ga at 1.95 Å (4 O), In at 2.07 Å (4 O), In at 2.13 Å (5 O)", "Bader_charge_e": -1.21, "spin": 0.61}], "atoms_with_at_least_0.1_of_the_hole's_spin": [{"atom": "N", "its_metals_(and_how_many_O_each_has)": "Ga at 1.95 Å (4 O), In at 2.07 Å (4 O), In at 2.13 Å (5 O)", "Bader_charge_e": -1.21, "spin": 0.61, "is_the_defect's_own_atom": true}, {"atom": "O", "its_metals_(and_how_many_O_each_has)": "Ga at 1.86 Å (4 O), Ga at 2.01 Å (4 O), In at 2.20 Å (4 O)", "Bader_charge_e": -1.23, "spin": 0.19, "from_the_first_Å": 2.42, "is_the_defect's_own_atom": false}], "from_the_chosen_site_Å": 1.29, "film's_change": {"furthest_move": "O by 1.58 Å", "move_over_0.5_Å": "3 O and 1 In", "bonds_broken": "1 Ga–O", "bonds_made": "2 Ga–O"}}, {"charge": "−1", "starting_structures": "21", "it_is": "a nitride ion", "its_anions": [{"atom": "N", "its_metals_(and_how_many_O_each_has)": "Ga at 1.87 Å (3 O), Ga at 1.93 Å (3 O), In at 2.11 Å (3 O), In at 2.19 Å (5 O)", "Bader_charge_e": -1.59}], "from_the_chosen_site_Å": 0.27, "film's_change": {"furthest_move": "O by 0.87 Å", "move_over_0.5_Å": "2 O", "bonds_broken": "1 Ga–O", "bonds_made": "1 In–O"}, "its_own_atoms'_wavenumbers_cm⁻¹": [713, 613, 498], "formation_energy_eV": {"r²SCAN": 3.1, "HSE06": 2.84, "DD-PBE0": 2.41, "HISS": 2.51, "HSE06, relaxed": 2.79}, "of_which_the_images'_correction_in_r²SCAN_eV": 0.12, "to_add_for_a_free_energy_eV": {"against": "1 bar of N₂ and 0.2 bar of O₂", "100 °C": -0.04}}], "between_the_charges'_forms_in_r²SCAN_Å": {"+1 and 0": 1.6, "+1 and −1": 0.4, "0 and −1": 1.5}, "levels_from_the_conduction_edge_eV": {"(+1/−1)": {"r²SCAN": -1.2, "HSE06": -1.43, "DD-PBE0": -1.89, "HISS": -1.94, "HSE06, relaxed": -1.45}, "(+1/0)": {"HSE06": 0.0}}, "those_levels_over_the_valence_edge_eV": {"(+1/−1)": {"r²SCAN": 0.62, "HSE06": 1.46, "DD-PBE0": 2.03, "HISS": 1.94, "HSE06, relaxed": 1.48}}, "correlation_energy_U,_the_second_electron's_level_less_the_first's_eV": {"r²SCAN": -2.45, "HSE06": -2.85, "DD-PBE0": -2.89, "HISS": -3.1, "HSE06, relaxed": -2.89}, "stablest_of_these_charges_at_the_conduction_edge,_before_any_hop": {"r²SCAN": "−1", "HSE06": "−1", "DD-PBE0": "−1", "HISS": "−1", "HSE06, relaxed": "−1"}, "those_methods_agree_on_it": true, "formation_energy_of_this_site's_bare_vacancy,_before_any_settling_elsewhere,_by_charge_eV": {"+2": {"r²SCAN": 4.32, "HSE06": 4.61, "DD-PBE0": 5.57, "HISS": 5.85, "HSE06, relaxed": 4.69}, "0": {"r²SCAN": 3.95, "HSE06": 3.76, "DD-PBE0": 3.85, "HISS": 4.24, "HSE06, relaxed": 3.76}}, "energy_of_filling_it_from_½N₂,_with_electrons_at_the_conduction_edge_eV": {"from charge 0 to −1": {"r²SCAN": -0.85, "HSE06": -0.92, "DD-PBE0": -1.43, "HISS": -1.73, "HSE06, relaxed": -0.97}, "from charge +2 to −1": {"r²SCAN": -1.22, "HSE06": -1.77, "DD-PBE0": -3.16, "HISS": -3.34, "HSE06, relaxed": -1.89}}, "notes": ["At charge 0, r²SCAN's search also reached a form that is 1.44 eV lower, but isn't counted, as it traps its charge on other atoms.", "In r²SCAN the level (0/−1) is under the valence edge, so that charge's holes would rather be in the band."], "note_on_the_runs": "A run of rough relaxations has up to four, with the time of all and the steps of the longest.", "run_times": ["rough r²SCAN relaxations of a search, in our DFT code, 39 runs (180 atoms): 89 to 2,382 s each on 4 vCPUs (AMD EPYC, Intel Xeon).", "relaxations with a learned potential, and not DFT, 2 runs (180 atoms): 5 to 7 s each on one shared H100.", "r²SCAN relaxation and single point, in our DFT code, 4 runs (180 atoms): 190 to 698 s each on 8 vCPUs (AMD EPYC, Intel Xeon).", "single points in HSE06, DD-PBE0, HISS, with the search for lower states, in our DFT code, 4 runs (180 atoms): 40 to 95 s each on one H100.", "HSE06 relaxation and single point, in our DFT code, 4 runs (180 atoms): 25 to 44 s each on one H100.", "r²SCAN force constants by finite differences, in our DFT code, 3 runs (180 atoms): 272 to 513 s each on 8 vCPUs (AMD EPYC, Intel Xeon).", "the molecule N₂ in each method, with its modes, in our DFT code (2 atoms): 132 s on 8 vCPUs (AMD EPYC).", "the molecule O₂ in each method, in our DFT code (2 atoms): 44 s on one H200.", "single points in r²SCAN, HSE06, DD-PBE0, HISS, with the search for lower states, in our DFT code (180 atoms): 138 s on one H100.", "single points in HSE06, with the search for lower states, in our DFT code (180 atoms): 41 s on one H100."]}